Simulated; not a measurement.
{"formula": "Ag2HgGeTeS3", "space_group": "Cm", "property": "relaxed structure and formation energy", "method": {"name": "r²SCAN+rVV10", "program": "dft", "known_error": "On compounds with a large volume per atom in our tests, it missed measured formation enthalpies by 0.06 eV per atom and volumes by 1.7% on average. Its competing phases and elements may have used one too. Put on one zero, their energies agreed within 0.13 meV per atom in nine of ten, but about one magnetic run in fifty ended in another state."}, "notes": ["The values with spin–orbit coupling rest on a further run, with no atom moved. All the others leave it out.", "The hull is built from a list of measured and predicted phases of these elements, in the same method. Most of those were relaxed by a learned potential and then loosely by DFT, which in a few left the potential's cell as it was.", "In our tests the cohesive energies of 22 transition metals missed by 0.4 eV per atom on average, and a compound carries its elements' errors in proportion.", "A label such as S1 counts that element's sites, in the structure's order.", "The formation energy is relative to fcc Ag, solid Hg, diamond Ge, trigonal Te and orthorhombic S₈.", "Our list of phases has no other structure of this formula, so none was compared.", "r²SCAN+rVV10 puts Cu's and Ag's filled d levels too high, so such a compound's gap is typically 0.6 to 1.1 eV too narrow, and can close."], "caution": "Some of these results are doubtful; see the notes after them.", "structure": {"cell": {"a": 8.299, "b": 7.956, "c": 7.139, "beta": 124.1}, "sites": [["Ag", "4b", 0, 0.1998, 0], ["Hg", "2a", 0.4423, 0, 0.477], ["Ge", "2a", 0.9406, 0, 0.4612], ["Te", "2a", 0.3139, 0, 0.7557], ["S", "2a", 0.8216, 0, 0.6726], ["S", "4b", 0.3535, 0.2756, 0.2332]], "relaxed_in": "r²SCAN+rVV10", "before_relaxation": {"source": "a calculated one from the Open Quantum Materials Database", "space_group": "Cm", "cell": {"a": 8.504, "b": 8.285, "c": 7.224, "beta": 125.37}, "sites": [["Ag", "4b", 0, 0.2166, 0], ["Hg", "2a", 0.4897, 0, 0.4843], ["Ge", "2a", 0.9622, 0, 0.457], ["Te", "2a", 0.3411, 0, 0.7433], ["S", "2a", 0.8635, 0, 0.6901], ["S", "4b", 0.3622, 0.2765, 0.2322]]}}, "values": {"formation_energy_eV_per_atom": -0.219, "energy_above_hull_meV_per_atom": 41, "cohesive_energy_eV_per_atom": 3.08, "band_gap_eV": 0.23, "gap_is_direct": false, "least_direct_gap_eV": 0.32, "density_g_per_cm3": 6.06, "volume_Å3_per_atom": 24.39, "magnetic_order": "none", "formation_energy_with_spin_orbit_eV_per_atom": -0.219, "band_gap_with_spin_orbit_eV": 0.23, "least_direct_gap_with_spin_orbit_eV": 0.31, "dimensions_of_bonding": 3, "is_polar": true, "nearest_neighbours_Å": {"Ge–S": 2.22, "Ag–S": 2.5, "Ge–Te": 2.59, "Hg–S": 2.63}, "neighbours": {"Ag": "3 S (1 at 2.50, 1 at 2.51 and 1 at 2.56 Å), 1 Te at 2.85 Å and 1 Ag at 3.18 Å [AgS₃Te, with angles of 92 to 129°]", "Hg": "3 S at 2.63 Å and 1 Te at 2.73 Å [HgS₃Te tetrahedron, angles 99 to 117°]", "Ge": "3 S (1 at 2.22 and 2 at 2.25 Å) and 1 Te at 2.59 Å [GeS₃Te tetrahedron, angles 104 to 114°]", "Te": "1 Ge at 2.59 Å, 1 Hg at 2.73 Å and 2 Ag at 2.85 Å", "S1": "1 Ge at 2.22 Å, 2 Ag at 2.51 Å and 1 Hg at 2.63 Å", "S2": "1 Ge at 2.25 Å, 2 Ag at 2.50 and 2.56 Å and 1 Hg at 2.63 Å"}, "shortest_distances_of_other_pairs_Å": {"Ag–Hg": 3.69, "Ag–Ge": 3.93, "Hg–Ge": 3.98}, "lowest_mixture_of_other_formulas": [{"formula": "Ag2GeS3", "space_group": "Cc", "share_of_atoms": 0.75, "formation_energy_eV_per_atom": -0.293, "structure_is_from": "our own calculations"}, {"formula": "HgTe", "space_group": "F-43m", "share_of_atoms": 0.25, "formation_energy_eV_per_atom": -0.161, "structure_is_from": "the Materials Project"}], "energy_above_that_mixture_meV_per_atom": 41}, "notes_on_the_results": {"notes": ["DFT reaches this structure both by itself and after a learned potential has taken the relaxation's first steps. No distortion of lower symmetry was looked for, except any that an order of spins or orbitals brings, so the crystal may be unstable against one.", "With a gap as narrow as this crystal's, r²SCAN+rVV10 can put the wrong valley lowest, as it does in Ge.", "Through its 1 Te and 3 S, Ag shares corners with 4 Ag (Ag–S/Te–Ag 79 to 114°), 4 Hg and 4 Ge. Through its 1 Te and 3 S, Hg shares corners with 8 Ag and 4 Ge. Through its 1 Te and 3 S, Ge shares corners with 8 Ag and 4 Hg.", "No moments survive from a start with parallel spins.", "The band gap is indirect, from a point near k = (0.67, 0, −0.17) to Γ. The least direct gap lies at Γ. Here k is in the reciprocal axes of the conventional cell.", "Spin–orbit coupling changes the gap by at most a third, and on average narrows the direct gaps by under a third of the least one, so the bands are taken not to be inverted by it."]}, "run_times": {"relaxation_and_ground_state": ["The learned potential PET-MAD, first guess at the structure, which DFT may not use (8 atoms): 11 s on 4 vCPUs (AMD EPYC).", "r²SCAN+rVV10 single point, 6 runs (8 atoms): from 9 s (75 k-points, light settings) to 23 s (200 k-points) on 4 vCPUs (AMD EPYC), summing to 88 s.", "r²SCAN+rVV10 single point, 2 runs (8 atoms, 256 k-points): 9 s each on 16 vCPUs (AMD EPYC).", "r²SCAN+rVV10 relaxation, 2 runs (8 atoms): 14 s (75 k-points, 8 steps) and 15 s (100 k-points, 7 steps) on 16 vCPUs (AMD EPYC).", "r²SCAN+rVV10 single point with band energies (8 atoms, 128 k-points, bands at 173 k-points): 13 s on 16 vCPUs (AMD EPYC).", "r²SCAN+rVV10 single point with band energies (8 atoms, 128 k-points, bands at 31 k-points): 23 s on 4 vCPUs (AMD EPYC).", "r²SCAN+rVV10+SOC single point with band energies, 2 runs (8 atoms, 75 k-points): 18 s (bands at 10 k-points) and 21 s (with a search for the band edges over many further k-points) on 16 vCPUs (AMD EPYC).", "Together these used 35 vCPU-minutes."]}}